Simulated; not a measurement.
{"formula": "Mg2TiIr5B2", "space_group": "P4/mbm", "property": "Bader charges", "method": {"name": "r²SCAN, with Bader's analysis of the density", "program": "our DFT code", "known_error": "In our tests on over 100 crystals, our DFT code's and VASP's mean charges of an element differed by 0.01 e in the median, and by about 0.3 e at most, in perchlorates, where our DFT code's match a calculation with all the electrons."}, "notes": ["Sites are numbered by element in the order of the structure's list, and are given only where an element's atoms differ by 0.05 e or more.", "A Bader charge is not an oxidation state: in a salt it's usually smaller, and in an alloy it also counts how the atoms share the space.", "Our own script averages the atoms' charges, and gives any maximum of the density on a bond between two like atoms of a non-metal or metalloid to those atoms.", "Electrons between the atoms, as in an electride, count as an atom's unless the density has a maximum there.", "The values leave out spin–orbit coupling."], "structure": {"cell": {"a": 9.458, "c": 2.947}, "sites": [["Mg", "4g", 0.1771, 0.6771, 0], ["Ti", "2a", 0, 0, 0], ["Ir", "2c", 0, 0.5, 0.5], ["Ir", "8j", 0.071, 0.2164, 0.5], ["B", "4g", 0.3763, 0.8763, 0]], "relaxed_in": "r²SCAN", "starting_structure": "a calculated one from the Materials Project"}, "values": {"mean_charges_e": {"Mg": 1.67, "Ti": 1.56, "Ir": -1.03, "B": 0.12}, "charges_of_unlike_sites_e": {"Ir1": -0.79, "Ir2": -1.09}, "mean_basin_volumes_Å3": {"Mg": 5.1, "Ti": 8.4, "Ir": 20.0, "B": 6.5}}, "ground_state": {"method": "r²SCAN", "program": "our DFT code", "energy_above_hull_meV_per_atom": 8, "magnetic_order": "none"}, "run_times": {"this_property": ["Our DFT code, r²SCAN single point with Bader charges (20 atoms, 324 k-points): 24 s on 16 vCPUs (AMD EPYC)."]}}